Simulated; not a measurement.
{"formula": "AlTaO4", "space_group": "I4_1md", "property": "point defect", "of": {"defect": "interstitial Ta"}, "method": {"name": "HSE06 supercell at one k-point, with the atoms held where r²SCAN left them after a search in PBEsol, and corrected for its size", "program": "VASP 6.6.1, with our DFT code for the band gap and the permittivities, and pydefect 0.10.1 for the correction"}, "notes": ["Charges from +5 to −1 were calculated, in a supercell of 96 atoms whose images lie 10.9 Å apart. There, at one mean-value k-point, away from Γ, VASP relaxed 20 defect structures with PBEsol, and then, with r²SCAN, the best at each charge that the defect held. A relaxation stops, often at its first step in the second functional, once it is predicted to gain under 4 meV more in the first or 8 meV in the second, and that gain is counted. One that runs out of steps may have up to 50 meV left. The size correction (after Kumagai and Oba) uses a static permittivity of 18 to 35 by axis.", "Each charge's spin was chosen at a k-point that splits degenerate levels, and in PBEsol unless another came close there, so a higher one may be the true one. Only its likeliest places were calculated, so a lower one may have been missed. Only the nearest neighbours are listed, so longer bonds may be left out.", "The remaining notes are on the crystal's structure and ground state.", "In a wide-gap oxide of Ti, V, Nb, Ta, Mo or W, the gap in r²SCAN is typically 0 to 15% below the measured edge of absorption, by our tests."], "caution": "Some of these results are doubtful; see the notes after them.", "structure": {"cell": {"a": 6.468, "c": 5.914}, "sites": [["Al", "4a", 0, 0, 0], ["Ta", "4a", 0, 0, 0.4895], ["O", "8b", 0, 0.1941, 0.7623], ["O", "8b", 0, 0.1997, 0.2486]], "relaxed_in": "r²SCAN", "starting_structure": "a calculated one from the Alexandria database"}, "values": {"host_band_gap_eV": 4.28, "stable_charges": null, "transition_levels": [{"charges": "+5/+4", "above_valence_band_eV": 3.2, "below_conduction_band_eV": 1.07}, {"charges": "+4/+2", "above_valence_band_eV": null, "below_conduction_band_eV": null}, {"charges": "+2/+1", "above_valence_band_eV": 3.54, "below_conduction_band_eV": 0.74}, {"charges": "+1/0", "above_valence_band_eV": 3.92, "below_conduction_band_eV": 0.35}, {"charges": "0/-1", "above_valence_band_eV": 4.18, "below_conduction_band_eV": 0.1}]}, "ground_state": {"method": "r²SCAN", "program": "our DFT code", "energy_above_hull_meV_per_atom": 42, "magnetic_order": "none"}, "notes_on_the_results": {"notes": ["VASP then ran HSE06 on seven of the defect's structures and on the perfect cell, with the atoms held. Those are the states that were stable in r²SCAN or might become so, with any other spin that lay lowest in PBEsol but that neither of the two could hold, and the hybrid hasn't tested any other charge. The valence-band top is the perfect cell's highest level, moved by r²SCAN's step from its k-point to the true top, and the gap of 4.3 eV is HSE06's by our DFT code. These values leave out spin–orbit coupling, which narrows the ground state's gap by 0.03 eV.", "At a charge of +3 it was run only without spin, between two states that have spin. So a lower state there may have been missed, and the level that skips it isn't settled.", "As the Fermi level rises through the gap, the defect's charge seems to go from +5 to +4, then +2, then +1, then 0, then −1. (+5/+4) lies 3.20 eV above the valence-band top and 1.07 eV below the conduction-band bottom. (+4/+2) isn't settled, and came out 3.42 eV above the valence-band top and 0.85 eV below the conduction-band bottom. It takes more than one electron at once, but there the charge +3 lies 0.01 eV higher, so near that a negative U isn't shown. (+2/+1) lies 3.54 eV above the valence-band top and 0.74 eV below the conduction-band bottom. (+1/0) lies 3.92 eV above the valence-band top and 0.35 eV below the conduction-band bottom. (0/−1) lies 4.18 eV above the valence-band top and 0.10 eV below the conduction-band bottom.", "Counting from the valence-band top, the study from r²SCAN's energies, in the same gap, has (+5/+4) at 3.20 eV; (+4/+2) at 3.39 eV; (+2/+1) at 3.50 eV; (+1/0) at 3.86 eV; (0/−1) at 4.08 eV.", "At a charge of +2, with one unpaired electron and 66% of the atoms' spin on two Ta, it has 6 O at 2.01 to 2.13 Å. At a charge of +4, with one unpaired electron and 82% of the atoms' spin on two Ta, it has 6 O at 1.89 to 2.26 Å, and one Al atom has moved 1.6 Å away from it. At a charge of +1, it has 6 O at 2.06 to 2.12 Å. At a charge of +5, it has 6 O at 1.85 to 2.22 Å, and one Al atom has moved 1.6 Å away from it. At a charge of 0, with one unpaired electron and 68% of the atoms' spin on two Ta, it has 6 O at 2.06 to 2.16 Å and 1 Ta at 2.51 Å.", "Where Ta has a partly filled d or f shell, its levels are less sure, since its structures and spins come from semilocal functionals, and a hybrid too can misplace such a shell. At a charge of +5 the correction for the cell's size is 2.4 eV. It takes the charge as a point, and hasn't been tested here at so high a charge, so what rests on that state is less sure than usual.", "The level (0/−1) lies so near the conduction-band bottom that the charge −1 may not be stable. In the study in r²SCAN, the last electron at a charge of −1 is bound hardly more deeply, if at all, than one that traps itself in the perfect crystal, which gains 0.26 eV with its self-interaction avoided. So it may belong or pass to the host, and that charge may not be stable. In such a compound of Ta, HSE06's gap may be too wide as well as too narrow, and the levels' depths err with it.", "The remaining notes are on the crystal's structure and ground state.", "The crystal lies 42 meV per atom above another structure of this formula, a measured one (COD 9004254) in space group Pbcn."], "on_the_method": {"known_error": "This sort of defect wasn't checked systematically, but donors' levels deeper than 0.1 eV were 0.3 eV from measured ones on average, and anion vacancies' 0.5 eV."}}, "run_times": {"this_property": ["Our DFT code, r²SCAN single point (12 atoms, 72 k-points): 15 s on 4 vCPUs (Intel Xeon).", "Our DFT code, HSE06 single point (12 atoms, 45 k-points): 11 s on 16 vCPUs (AMD EPYC).", "Our DFT code, r²SCAN single point with band energies (12 atoms, 192 k-points, bands at 4 k-points): 7 s on 4 vCPUs (Intel Xeon).", "Our DFT code, r²SCAN DFPT Γ-point phonons, permittivity and Born charges with their ground state (12 atoms, 72 k-points, further k-points of its own for the field's response): 22 s on 16 vCPUs (AMD EPYC).", "pydefect, finite-size charge corrections, 31 runs: 2 to 3 s each on 4 vCPUs, summing to 71 s.", "Its runs, timed or not, include those on the perfect crystal, and the semilocal search for the defect's structures."]}}